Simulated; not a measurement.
{"formula": "La2Ir3Ga", "space_group": "R-3m", "property": "Mössbauer parameters", "of": {"nucleus": "193Ir"}, "method": {"name": "r²SCAN", "program": "dft", "known_error": "These runs use's own PAW data, which differ from the ground state's."}, "notes": ["Spin–orbit coupling is left out, which can move the gradients at and beside Ir. In our tests it moved some heavy elements' by next to nothing, and Bi's in Bi₂Se₃ by over half."], "structure": {"cell": {"a": 5.704, "c": 12.233}, "sites": [["La", "6c", 0, 0, 0.3715], ["Ir", "9d", 0.5, 0, 0.5], ["Ga", "3a", 0, 0, 0]], "relaxed_in": "r²SCAN", "starting_structure": "a calculated one from the Alexandria database"}, "values": {"sites": {"Ir": {"isomer_shift_mm_per_s": 0.5, "quadrupole_splitting_mm_per_s": 4.42, "Vzz_1e21_V_per_m2": 26.8, "asymmetry": 0.66, "Vzz_axis": "at 54° to its shortest bond (to Ga)"}}}, "ground_state": {"method": "r²SCAN", "program": "dft", "energy_above_hull_meV_per_atom": 16, "magnetic_order": "none"}, "notes_on_the_results": {"notes": ["The parameters are for atoms at rest. Velocities are for the γ ray of 73 keV. The splitting has the sign of eQVzz, for the ground level's tabulated quadrupole moment Q of +751 mb (Stone, IAEA, INDC(NDS)-0833, 2021).", "By Löwdin's projections in the DFT code, Ir's d orbitals hold 8.06 electrons, and dxy + dx²−y² − (dxz + dyz)/2 − dz² is −0.12, with z along the axis of Vzz. These counts move charge from anions to cations, so they compare only between sites with like neighbours, and to about 0.03 electron. A positive imbalance makes Vzz more positive, but uneven p orbitals, which aren't counted, often outweigh it.", "The isomer shift is against Ir metal, from the density at the nucleus by a straight line that is fitted to the measured shifts of 7 sites. So few sites make the known error itself unsure, and five of them are complex ions, which we calculated in salts of our own choice."]}, "run_times": {"this_property": ["r²SCAN single point with electric field gradients (6 atoms, 16×16×16 k-mesh): 3.0 min on 4 vCPUs (Intel Xeon).", "r²SCAN single point with electric field gradients on a coarser k-mesh as a check (6 atoms, 12×12×12 k-mesh): 23 s on 4 vCPUs (Intel Xeon).", "r²SCAN single point (6 atoms, 784 k-points): 17 s on 4 vCPUs (AMD EPYC).", "Together these used 15 vCPU-minutes."]}}